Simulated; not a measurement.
{"step": "Mo(C6H6)(CO)* → Mo(C6H6)* + CO*", "covered_by": "O*, 9 in the cell, or 8.0 a nm²", "abbreviations": {"C6H6": "benzene, C6H6"}, "face": "Mo(110)", "about": "Part of a network of reactions for the thermal atomic layer deposition of Mo on itself. The slab was cut from the crystal at rev-vdW-DF2's lattice (a = 3.149 Å), and is 6.7 Å thick, with its lowest 50% of atoms held. In rev-vdW-DF2's tests of this slab with Cl, CO and an adatom, a finer k-mesh than the energies' moved an energy of adsorption by up to 0.03 eV (1.5%), a wider cell (where the site was the same) by 0.02 eV (0.8%), and more held layers by 0.02 eV (0.9%), where the percentages are of those energies' mean size. ", "method": "Plane-wave PAW DFT in our DFT code. rev-vdW-DF2 made the structures and vibrations, from starts that learned potentials proposed, and r²SCAN+rVV10, optB88-vdW and RPBE are single points on those structures. optB88-vdW is close kin to rev-vdW-DF2, so their agreement shows little. RPBE has no dispersion, so it binds large fragments too weakly, to the slab and to each other. A star marks what is adsorbed. Energies are electronic, with no zero-point energy unless they say so. PET-MAD ran with D3 dispersion. The slab is Mo64, with its lowest 32 atoms held, in a cell of 1.12 nm² by 25 Å, with a dipole correction. Its k-mesh is 2×2 shifted for structures and 3×3 for energies, which are extrapolated from a Gaussian smearing of 0.2 eV. Each energy had a search for lower electronic states. rev-vdW-DF2's also tested for a magnet, and the other methods have spin only where it found one. In a bond or a structure the slab's atoms are marked (s) and the layer's (l), and z is from the slab's highest atom under the layer alone. Atoms count as bonded within 1.22 times the sum of their covalent radii plus 0.1 Å, and hollows of different stacking aren't told apart. Wavenumbers are with the slab held still, so by the reduced mass the stretch of a bond to one of its atoms is too low, by up to about half where that atom is much the lighter. The layer is held still too, so the stretch of a heavy atom's bond to one of its light atoms can be several times too low. The layer's copies are spectators, and whatever the equation names is added to them. Every structure has that same count, which stay whole on the slab but are arranged anew, and its energy is taken against the layer alone, as its own search arranged it, which needn't be the lowest way. What is added can squeeze the spectators into the rest of a small cell, which can cost more than on a wide face at this coverage. Only a metal atom that is added, bare or in a complex, may bond to spectators, and not if one of its ligands is their like. Any other bond to one counts as another species, and so as another step. Whether such a layer would form, or last at a process's temperature, isn't tested here. Each reactant and product is at its lowest found, in a cell of its own with the whole layer.", "the_layer_alone_in_rev-vdW-DF2": {"copies_by_their_bonds": {"O to 3 Mo": 9}}, "search": "The learned potential PET-MAD began 18 scans and 40 guesses with the bonds half made, tried tops in 64 further arrangements of the spectators, and refined the lowest. A further search put DFT's top on the clean face among the spectators. DFT tried only the lowest few paths, and a lower one may exist. Moves between sites, of the spectators too, are taken to be faster than the step.", "known_errors": ["Against 15 barriers of small molecules on Ru, Rh, Ir and NiAl, derived from measurements (three are those of functionals that match molecular beams, one of them RPBE), the mean absolute error was 0.41 eV (46% of the mean size) in rev-vdW-DF2, 0.50 (55%) in r²SCAN+rVV10, 0.35 (39%) in optB88-vdW and 0.16 (18%) in RPBE. On average rev-vdW-DF2 put the 7 from the gas 0.56 eV (77%) too low, the 5 splittings on the surface 0.29 eV (31%) too low and the 3 recombinations 0.28 eV (22%) too high. In rev-vdW-DF2, 29 differences between them of over 0.2 eV (0.87 on average) were 58% off, and 86% had the right sign. So rev-vdW-DF2 missed our pass mark (0.2 eV and 25%, with differences under 50% off and 85% right in sign). RPBE met it. Trends between faces are barely tested. No measured case had a halogen, a precursor or a large ligand, or was on Mo or a silicide.", "In all 26 whole reactions that were checked against tabulated enthalpies (of metal halides, carbonyls and RuO₄), all four methods put the way from the gaseous precursor to the film too far uphill, by a mean 1.6 to 1.9 eV a molecule (47% to 57% of the mean size). Their spread doesn't show this error, and how it's shared among the steps is unknown.", "That check is of clean faces. Among spectators only two values were checked, water's binding among O on Ru and CO's barrier to burning among O on Rh (with 0.44 of a layer, against the measured 0.5), and the mean absolute error was 0.18 eV (20% of the mean size) in rev-vdW-DF2, 0.33 (37%) in r²SCAN+rVV10, 0.18 (21%) in optB88-vdW and 0.27 (30%) in RPBE. These are too few for a pass.", "A lower arrangement may exist. A fragment that is no step's reactant has seldom had such a start.", "Of 161 random states and tops on covered faces, a search twice as long from another seed found one lower by over 0.1 eV for 29 (18%), by 1.12 eV at most, and only a higher one for 25. It found one for 1 of the 2 that had none.", "In 14 random cases with no spin in the narrower cells, VASP's r²SCAN+rVV10 gave the saddles' heights over their two ends within 0.008 eV of this program's on average (1.0% of their mean size), and 0.04 eV at worst."], "outcome": "The top is a saddle that was converged on DFT's forces, with a negative curvature along its mode. DFT relaxations from its two sides gave the structures before and after it. Those could stop at 0.05 eV/Å, so either may be a shelf and no true minimum.", "top_above_the_reactants_eV": {"covered": {"rev-vdW-DF2": 1.09, "r²SCAN+rVV10": 1.17, "optB88-vdW": 0.99, "RPBE": 1.08, "range": "0.18 eV, 17% of their mean size (0.18 eV without RPBE)"}, "clean": {"rev-vdW-DF2": 0.67, "r²SCAN+rVV10": 0.72, "optB88-vdW": 0.61, "RPBE": 0.51}}, "top_above_the_products_eV": {"covered": {"rev-vdW-DF2": 0.55, "r²SCAN+rVV10": 0.62, "optB88-vdW": 0.59, "RPBE": 0.73, "range": "0.18 eV, 29% of their mean size (0.07 eV without RPBE)"}, "clean": {"rev-vdW-DF2": 0.04, "r²SCAN+rVV10": 0.07, "optB88-vdW": 0.03, "RPBE": 0.05}}, "reaction_energy_eV": {"covered": {"rev-vdW-DF2": 0.54, "r²SCAN+rVV10": 0.55, "optB88-vdW": 0.4, "RPBE": 0.35, "range": "0.20 eV, 43% of their mean size (0.15 eV without RPBE)", "signs": "agree"}, "clean": {"rev-vdW-DF2": 0.62, "r²SCAN+rVV10": 0.64, "optB88-vdW": 0.57, "RPBE": 0.47}}, "rise_of_the_top_from_the_clean_face_eV": {"rev-vdW-DF2": 1.82, "r²SCAN+rVV10": 1.97, "optB88-vdW": 1.68, "RPBE": 1.58, "range": "0.39 eV, 22% of their mean size (0.29 eV without RPBE)", "signs": "agree"}, "rates": {"about": "By transition-state theory, at kT/h over the highest in free energy of the top and the two sides, with no tunnelling, diffusion or count of equivalent paths. Where two fragments meet, a constant is per site, and is to be multiplied by both coverages. The adsorbate's atoms vibrate harmonically on a rigid slab, with imaginary modes and those under 50 cm⁻¹ raised to that, which understates the entropy of what is loosely bound. They leave out the layer's own vibrations and the entropy of its arrangements.", "°C": [200, 300, 400], "forward": {"rev-vdW-DF2_zero_point_change_to_the_top_eV": 0.03, "rev-vdW-DF2_prefactor_over_the_top_at_300_°C_per_s": "1.3e+12", "log10_rate_constant_per_s": {"rev-vdW-DF2": [0.2, 2.3, 3.8], "r²SCAN+rVV10": [-0.6, 1.6, 3.2], "optB88-vdW": [1.3, 3.2, 4.5], "RPBE": [0.3, 2.4, 3.9], "range": [1.9, 1.6, 1.3], "range_without_RPBE": [1.9, 1.6, 1.3]}}, "backward": {"rev-vdW-DF2_zero_point_change_to_the_top_eV": 0.01, "rev-vdW-DF2_prefactor_over_the_top_at_300_°C_per_s": "6.0e+11", "log10_rate_constant_per_s": {"rev-vdW-DF2": [5.8, 6.9, 7.6], "r²SCAN+rVV10": [5.1, 6.3, 7.1], "optB88-vdW": [5.4, 6.5, 7.3], "RPBE": [4.0, 5.3, 6.3], "range": [1.8, 1.6, 1.3], "range_without_RPBE": [0.7, 0.6, 0.5]}}}, "in_rev-vdW-DF2": {"apart": {"Mo(C6H6)(CO)*": "Mo to 4 Mo; C to 3 Mo; O to 2 Mo", "Mo(C6H6)*": "Mo to 4 Mo; Mo to a spectator's O", "CO*": "C to 3 Mo"}, "along_the_path": {"before": {"eV_against_the_top_on_the_structures_mesh": -0.38, "parting_Mo1–C14_Å": 2.11, "bonded": "Mo to 4 Mo; C to 3 Mo; O to 1 Mo; Mo to a spectator's O"}, "top": {"eV_against_the_top_on_the_structures_mesh": 0.0, "parting_Mo1–C14_Å": 2.39, "bonded": "Mo to 4 Mo; C to 1 Mo; Mo to a spectator's O"}, "after": {"eV_against_the_top_on_the_structures_mesh": -0.44, "parting_Mo1–C14_Å": 3.48, "bonded": "Mo to 4 Mo; C to 3 Mo; Mo to a spectator's O"}}, "at_the_top": {"bonds_to_the_slab_Å": {"Mo1–Mo(s)": [2.62, 2.69, 2.92, 3.06], "C14–Mo(s)": [2.07]}, "own_bonds_Å": {"Mo1–C2": 2.37, "Mo1–C4": 2.41, "C2–C4": 1.42, "Mo1–C6": 2.38, "C4–C6": 1.41, "Mo1–C8": 2.37, "C6–C8": 1.42, "Mo1–C10": 2.38, "C8–C10": 1.41, "Mo1–C12": 2.36, "C2–C12": 1.43, "C10–C12": 1.41, "Mo1–C14": 2.39, "C14–O15": 1.2}, "bader_charge_e": 0.12, "bader_charges_e": {"Mo1": 0.86, "C2": -0.09, "C4": -0.08, "C6": -0.09, "C8": -0.1, "C10": -0.08, "C12": -0.1, "C14": 0.39, "O15": -1.11}, "work_function_eV": {"the_layer_alone": 5.43, "with_it": 4.31}, "wavenumbers_cm-1": "54i 84 92 95 146 166 191 237 261 279 300 307 365 388 395 414 586 587 621 772 860 872 929 943 965 968 995 998 1011 1124 1138 1142 1314 1363 1427 1430 1479 1499 1680 3100 3117 3121 3124 3129 3131", "to_the_nearest_spectators_Å": ["Mo1–O(l) 2.09", "O15–O(l) 2.64", "H3–O(l) 2.68"], "structure_Å": "Mo1 0.00 0.00 1.94; C2 -1.71 -1.13 3.12; H3 -2.57 -1.66 2.72; C4 -0.52 -1.83 3.42; H5 -0.45 -2.89 3.18; C6 0.59 -1.14 3.94; H7 1.53 -1.66 4.10; C8 0.51 0.25 4.24; H9 1.39 0.78 4.60; C10 -0.70 0.93 4.01; H11 -0.76 2.01 4.18; C12 -1.81 0.26 3.44; H13 -2.73 0.80 3.21; C14 2.32 -0.55 1.69; O15 2.97 -0.25 2.64; Mo(s) -0.95 -1.51 -0.06; Mo(s) -1.87 1.09 -0.02; Mo(s) 1.76 -1.47 -0.08; Mo(s) 0.93 1.13 -0.23; O(l) -0.35 1.92 1.18; O(l) 4.90 0.22 0.91; O(l) -4.20 -3.02 1.07"}}, "notes": ["Mo(C6H6)(CO)* is bound differently on the clean face (Mo to 4 Mo; C to 1 Mo (×3); C to 2 Mo (×3); C to 3 Mo; O to 1 Mo), so the two faces' values are of unlike states.", "Mo(C6H6)* is bound differently on the clean face (Mo to 4 Mo; C to 1 Mo (×3); C to 3 Mo; C to 2 Mo (×2)), so the two faces' values are of unlike states.", "The two faces' tops are bound in unlike ways, so their difference includes a change of path."], "doubts": ["Some of these results are doubtful; see the notes after them."], "notes_on_the_results": {"doubts": ["Mo(C6H6)(CO)* on the clean face has a ring that lies on the slab, and holds its Mo by only one carbon, so it's well on the way to splitting.", "Mo(C6H6)* on the clean face has a ring that lies on the slab, and holds its Mo by only one carbon, so it's well on the way to splitting."]}, "run_times": ["a search for a fragment's layers with the learned potential PET-MAD (89 atoms): 1,288 s on 16 vCPUs (AMD EPYC).", "anneals by molecular dynamics, and relaxations with a learned potential, and not DFT (73 atoms): 126 s on one shared H100.", "relaxations with a learned potential, and not DFT (73 atoms): 1 s on one shared H100.", "rev-vdW-DF2 relaxation of a slab in our DFT code, 5 runs (73 atoms): 36 to 64 s each on 16 vCPUs (AMD EPYC, Intel Xeon).", "rev-vdW-DF2 single point on a slab in our DFT code, with a search for lower electronic states, 4 runs (73 to 88 atoms): 22 to 397 s each on 16 vCPUs (AMD EPYC, Intel Xeon).", "a search for a fragment's poses with the learned potential PET-MAD (79 atoms): 627 s on 16 vCPUs (AMD EPYC).", "a search for a step's saddles with the learned potential PET-MAD, 3 runs (79 to 88 atoms): 719 to 1,299 s each on 16 vCPUs (AMD EPYC, Intel Xeon).", "a search for a fragment's poses among spectators with the learned potential PET-MAD (88 atoms): 262 s on 16 vCPUs (AMD EPYC).", "rev-vdW-DF2 search for a saddle and its ends in our DFT code, with the learned potential PET-MAD choosing the steps (88 atoms): 1,989 s on 16 vCPUs (Intel Xeon).", "r²SCAN+rVV10 single point on a slab in our DFT code, with a search for lower electronic states, 2 runs (73 to 88 atoms): 98 to 259 s each on 16 vCPUs (AMD EPYC).", "optB88-vdW single point on a slab in our DFT code, with a search for lower electronic states, 2 runs (73 to 88 atoms): 59 to 158 s each on 16 vCPUs (AMD EPYC, Intel Xeon).", "RPBE single point on a slab in our DFT code, with a search for lower electronic states, 2 runs (73 to 88 atoms): 39 to 64 s each on 16 vCPUs (AMD EPYC).", "rev-vdW-DF2 force constants of an adsorbate by finite differences in our DFT code, 3 runs (88 atoms): 846 to 1,183 s each on 16 vCPUs (AMD EPYC, Intel Xeon)."]}